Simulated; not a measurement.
{"formula": "CuSbS2", "space_group": "Pnma", "property": "vacancy", "of": {"defect": "Cu vacancy", "charge": 0}, "method": {"name": "r²SCAN+rVV10 supercell, relaxed in a fixed cell", "program": "dft", "known_error": "In 25 pure metals the vacancy's energy was 0.3 eV from the measured one on average and up to 1.1 eV off, and five vacancies other than O's in compounds with a gap were 0.2 to 1.1 eV too low; no alloy or metallic compound was checked, and of magnetic compounds only two oxides, whose O vacancies were 0.3 and 0.9 eV too high."}, "notes": ["It is in a supercell of 96 atoms that repeats every 12.1 Å.", "In the compound the chemical potential of Cu is at most its element's, and wherever it is lower, the vacancy costs less by as much.", "This functional tends to spread holes that may really be localised, with a distortion and a deep level, and no starting structure was made to localise a single one.", "Only the neutral defect was calculated, though in a crystal with a gap a charged one may cost less.", "The values leave out spin–orbit coupling.", "The remaining notes are on the crystal's structure and ground state.", "r²SCAN+rVV10 puts Cu's and Ag's filled d levels too high, so such a compound's gap is typically 0.6 to 1.1 eV too narrow, and can close."], "caution": "The crystal's structure or ground state is in some doubt; see the notes after the results.", "values": {"formation_energy_with_its_atom_put_in_its_element_eV": 0.62, "the_same_with_no_atom_moved_eV": 0.82, "element_as": "fcc Cu (space group Fm-3m)", "change_of_net_moment_muB": null}, "structure": {"cell": {"a": 6.045, "b": 3.772, "c": 14.41}, "sites": [["Cu", "4c", 0.2458, 0.25, 0.1736], ["Sb", "4c", 0.2738, 0.25, 0.9364], ["S", "4c", 0.1216, 0.25, 0.3224], ["S", "4c", 0.378, 0.25, 0.5986]], "relaxed_in": "r²SCAN+rVV10", "starting_structure": "a measured one from the Crystallography Open Database"}, "ground_state": {"method": "r²SCAN+rVV10", "program": "dft", "energy_above_hull_meV_per_atom": 2, "magnetic_order": "none"}, "notes_on_the_results": {"notes": ["Relaxing moves the nearest atoms: 4 S by between 0.06 Å inwards and 0.07 Å outwards.", "It has no moment in this cell, where both spins share an odd number of electrons equally, though a lone vacancy would have at least one unpaired. The crystal's gap in r²SCAN+rVV10 is 0.98 eV, and the vacancy leaves 1.0 holes in the valence band or near it. Electrons or holes crowd the band of so small a cell, and an estimate of that, 0.07 eV, has been taken off the energy.", "A learned potential (PET-OMat) gave DFT its first guess, and found no other low minimum by pushing the atoms around this vacancy.", "The remaining notes are on the crystal's structure and ground state.", "Learned potentials relaxed some other structures of this formula and put them higher, and DFT didn't calculate them, so one may still be lower."]}, "run_times": {"this_property": ["The learned potential PET-OMat, relaxations of a supercell with a vacancy (95 atoms, 1 defect position): 62 s on 16 vCPUs (AMD EPYC).", "r²SCAN+rVV10 relaxation in a fixed cell, 2 runs (4 k-points, 5 steps): 35 s (95 atoms) and 43 s (96 atoms) on 16 vCPUs (AMD EPYC).", "r²SCAN+rVV10 single point, 4 runs (95 atoms): from 23 s (4 k-points) to 51 s (12 k-points) on 16 vCPUs (AMD EPYC), summing to 2.8 min.", "r²SCAN+rVV10 single point, 2 runs (16 atoms): 12 s (24 k-points) and 18 s (72 k-points) on 4 vCPUs (AMD EPYC).", "Together these used 84 vCPU-minutes.", "Its runs, timed or not, include those on the perfect crystal, but not any shared ones behind its element's energy."]}}